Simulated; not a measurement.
{"formula": "NaHgAuSe2", "space_group": "Pccm", "property": "relaxed structure and formation energy", "method": {"name": "r²SCAN+rVV10", "program": "dft"}, "notes": ["A learned potential took the relaxation's first steps, and DFT finished it. No distortion of lower symmetry was looked for, except any that an order of spins or orbitals brings, so the crystal may be unstable against one.", "The values with spin–orbit coupling rest on a further run, with no atom moved. All the others leave it out.", "The hull is built from a list of measured and predicted phases of these elements, in the same method. Most of those were relaxed by a learned potential and then loosely by DFT, which in a few left the potential's cell as it was.", "In our tests the cohesive energies of 22 transition metals missed by 0.4 eV per atom on average, and a compound carries its elements' errors in proportion.", "Our list of phases has no other structure of this formula, so none was compared.", "The gap in r²SCAN+rVV10 is typically 20 to 30% too narrow, by our tests."], "values": {"formation_energy_eV_per_atom": -0.484, "energy_above_hull_meV_per_atom": 44, "cohesive_energy_eV_per_atom": 2.7, "band_gap_eV": 1.49, "gap_is_direct": false, "least_direct_gap_eV": 1.75, "density_g_per_cm3": 7.55, "volume_Å3_per_atom": 25.44, "magnetic_order": "none", "formation_energy_with_spin_orbit_eV_per_atom": -0.478, "band_gap_with_spin_orbit_eV": 1.43, "least_direct_gap_with_spin_orbit_eV": 1.72, "dimensions_of_bonding": 3, "is_polar": false, "nearest_neighbours_Å": {"Au–Se": 2.43, "Hg–Se": 2.71, "Na–Se": 2.94}, "neighbours": {"Na": "4 Se at 2.94 Å [NaSe₄, with angles of 96, 102 and 134°]", "Hg": "4 Se at 2.71 Å [HgSe₄ tetrahedron, angles 94 to 119°]", "Au": "2 Se at 2.43 Å (180° apart)", "Se": "1 Au at 2.43 Å, 2 Hg at 2.71 Å and 2 Na at 2.94 Å"}, "shortest_distances_of_other_pairs_Å": {"Na–Au": 3.17, "Na–Na": 3.71, "Hg–Hg": 3.71, "Au–Au": 3.71, "Hg–Au": 3.82}, "lowest_mixture_of_other_formulas": [{"formula": "Na2Hg3Se4", "space_group": "Pbca", "share_of_atoms": 0.6, "formation_energy_eV_per_atom": -0.62, "structure_is_by_analogy": true}, {"formula": "NaAuSe2", "space_group": "P2_1/c", "share_of_atoms": 0.267, "formation_energy_eV_per_atom": -0.586, "structure_is_from": "the Materials Project"}, {"formula": "Au", "share_of_atoms": 0.133}], "energy_above_that_mixture_meV_per_atom": 44}, "structure": {"cell": {"a": 5.133, "b": 6.685, "c": 7.413}, "sites": [["Na", "2e", 0, 0, 0.25], ["Hg", "2h", 0.5, 0.5, 0.25], ["Au", "2d", 0.5, 0, 0], ["Se", "4q", 0.2223, 0.2948, 0]], "relaxed_in": "r²SCAN+rVV10", "before_relaxation": {"source": "a calculated one from the Alexandria database", "space_group": "P2/c", "cell": {"a": 5.394, "b": 6.764, "c": 7.602, "beta": 90.36}, "sites": [["Na", "2e", 0, 0.4957, 0.25], ["Hg", "2f", 0.5, 0.0015, 0.25], ["Au", "2b", 0.5, 0.5, 0], ["Se", "4g", 0.2345, 0.2053, 0.9983]]}}, "notes_on_the_results": {"notes": ["The crystal's relaxation began in space group P2/c with 10 atoms in the primitive cell, and ended within 0.03 Å of the higher symmetry of space group Pccm.", "Through its 4 Se, Na shares edges with 2 Na, and corners with 8 Hg. Through its 4 Se, Hg shares edges with 2 Hg, and corners with 8 Na. That count leaves out Au.", "The formation energy is relative to bcc Na, solid Hg, fcc Au and trigonal Se.", "No moments survive from a start with parallel spins.", "The band gap is indirect, from the zone-boundary point k = (0.5, 0.5, 0) to Γ. The least direct gap lies at a point near k = (0.5, 0.5, 0.41). Here k is in the reciprocal axes of the conventional cell."], "on_the_method": {"known_error": "On compounds with a large volume per atom in our tests, it missed measured formation enthalpies by 0.06 eV per atom and volumes by 1.7% on average. Its competing phases and elements may have used any of our builds. Put on one zero, their energies agreed within 0.13 meV per atom in nine of ten, but about one magnetic run in fifty ended in another state."}}, "run_times": {"relaxation_and_ground_state": ["The learned potential PET-MAD, first guess at the structure, which DFT may not use (10 atoms): 17 s on 4 vCPUs (Intel Xeon).", "r²SCAN+rVV10 single point, 2 runs (10 atoms): 15 s (24 k-points) and 23 s (36 k-points, spin-polarised) on 4 vCPUs (Intel Xeon).", "r²SCAN+rVV10 relaxation, 2 runs (10 atoms): 11 s (144 k-points, 2 steps) and 16 s (36 k-points, 9 steps) on 16 vCPUs (Intel Xeon).", "r²SCAN+rVV10 single point with band energies (10 atoms, 40 k-points, bands at 88 k-points): 4 s on 16 vCPUs (AMD EPYC).", "r²SCAN+rVV10 single point with band energies, 2 runs (10 atoms, 40 k-points): 13 s (bands at 10 k-points) and 32 s (bands at 26 k-points) on 4 vCPUs (Intel Xeon).", "r²SCAN+rVV10+SOC single point with band energies (10 atoms, 24 k-points, bands at 14 k-points): 9 s on 16 vCPUs (AMD EPYC).", "Together these used 17 vCPU-minutes."]}}